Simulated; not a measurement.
{"formula": "Ga4GeSb2Se", "space_group": "I-42m", "property": "Raman spectrum", "method": {"name": "harmonic modes at Γ, from force constants by displacements in r²SCAN+rVV10, and Born charges and Raman tensors by perturbation theory in r²SCAN, with Placzek's formula for a powder's areas at 532 nm and 300 K, off resonance", "program": "The DFT code, with our own scripts for the modes, their symmetries and their areas", "known_error": "In our tests on 40 insulators, half of 110 measured Raman lines were met within 1.4%, and nine in ten within 7%."}, "notes": ["Strongest means of largest area. Widths aren't calculated, and a narrow line may stand taller.", "Only a few kinds of bond are examined in naming a mode's motion, so it may also stretch others.", "Polar modes are given at their transverse frequencies, with only the Raman area that is scattered within about 15 cm⁻¹ of those. Their longitudinal and oblique waves scatter at other frequencies, and are left out of the lines, the total and the shares.", "The values leave out spin–orbit coupling.", "The remaining notes are on the crystal's structure and ground state.", "The ground state's two gaps alone don't show whether spin–orbit coupling has inverted the bands.", "With spin–orbit coupling a gap in r²SCAN+rVV10 is usually too narrow, unless the bands are inverted, so it needn't be nearer the real one than the gap without."], "caution": "Some of these results are doubtful; see the notes after them.", "values": {"lines_allowed_by_symmetry": 14, "strongest_line_cm-1": null, "strongest_line_percent_of_area": null, "strongest_line_efficiency_1e-9_per_cm_per_sr": null, "total_efficiency_1e-9_per_cm_per_sr": null, "lines": [{"frequency_cm-1": 60, "symmetry": "E", "area_percent_of_strongest": null, "kinetic_energy_and_motion": "Ga 55%, Sb 25%"}, {"frequency_cm-1": 81, "symmetry": "E", "area_percent_of_strongest": null, "kinetic_energy_and_motion": "Ga 53%, Sb 37%"}, {"frequency_cm-1": 85, "symmetry": "B1", "area_percent_of_strongest": null, "kinetic_energy_and_motion": "Sb 62%, Ga 38%"}, {"frequency_cm-1": 97, "symmetry": "B2", "area_percent_of_strongest": null, "kinetic_energy_and_motion": "Ga 60%, Ge 26%"}, {"frequency_cm-1": 152, "symmetry": "E", "area_percent_of_strongest": null, "kinetic_energy_and_motion": "Se 61%, Sb 18%, Ge 15%; stretches Ga–Se"}, {"frequency_cm-1": 162, "symmetry": "B2", "area_percent_of_strongest": null, "kinetic_energy_and_motion": "Se 72%; stretches Ga–Se"}, {"frequency_cm-1": 167, "symmetry": "A1", "area_percent_of_strongest": null, "kinetic_energy_and_motion": "Ga 100%; stretches Ga–Se"}, {"frequency_cm-1": 188, "symmetry": "E", "area_percent_of_strongest": null, "kinetic_energy_and_motion": "Sb 40%, Ga 36%, Se 17%; stretches Ga–Se"}, {"frequency_cm-1": 192, "symmetry": "B2", "area_percent_of_strongest": null, "kinetic_energy_and_motion": "Sb 45%, Ga 35%, Ge 17%"}, {"frequency_cm-1": 220, "symmetry": "B1", "area_percent_of_strongest": null, "kinetic_energy_and_motion": "Ga 62%, Sb 38%"}, {"frequency_cm-1": 222, "symmetry": "A1", "area_percent_of_strongest": null, "kinetic_energy_and_motion": "Ga 100%"}, {"frequency_cm-1": 227, "symmetry": "E", "area_percent_of_strongest": null, "kinetic_energy_and_motion": "Ga 61%, Sb 38%"}, {"frequency_cm-1": 261, "symmetry": "E", "area_percent_of_strongest": null, "kinetic_energy_and_motion": "Ga 48%, Ge 45%; stretches Ga–Ge"}, {"frequency_cm-1": 268, "symmetry": "B2", "area_percent_of_strongest": null, "kinetic_energy_and_motion": "Ga 51%, Ge 45%; stretches Ga–Ge"}], "optical_modes_by_where_symmetry_allows_them": {"Raman": "2A1 + 2B1", "Raman and infrared": "4B2 + 6E", "neither Raman nor infrared": "A2"}, "mean_electronic_permittivity": 14.43}, "structure": {"cell": {"a": 5.921, "c": 11.854}, "sites": [["Ga", "8i", 0.2395, 0.2395, 0.1182], ["Ge", "2a", 0, 0, 0], ["Sb", "4d", 0, 0.5, 0.25], ["Se", "2b", 0, 0, 0.5]], "relaxed_in": "r²SCAN+rVV10", "starting_structure": "a calculated one from the Alexandria database"}, "ground_state": {"method": "r²SCAN+rVV10", "program": "dft", "energy_above_hull_meV_per_atom": 27, "magnetic_order": "none"}, "notes_on_the_results": {"notes": ["In r²SCAN+rVV10 the least direct gap is only 0.37 eV, under our limit of 0.7 eV, below which a response of third order depends strongly on the gap, and may not be converged. So the lines' areas are unsettled, and nothing that rests on them counts as a value.", "By the unsettled areas, the line of largest area, at 167 cm⁻¹ and of symmetry A1, has an efficiency of 27382 × 10⁻⁹ per cm and steradian, and 27% of the area of all the transverse lines. Together, they have 100681 × 10⁻⁹ per cm and steradian.", "The line at 261 cm⁻¹ is 84% as strong as the strongest, so a small error could make them change places.", "In the vibration at 167 cm⁻¹, with the largest move of an atom taken as 0.1 Å, the first-order changes of length include +0.06 Å for Ga–Ge (2.45 Å long), −0.10 Å for Ga–Se (2.59 Å long) and +0.02 Å for Ga–Sb (2.61 Å long).", "With a least direct gap of only 0.37 eV in r²SCAN+rVV10, the Raman strengths are rough, and in our test a gap of 1.2 eV gave ZnO the wrong strongest line. They grow fast as a gap narrows, so any error in the gap shows in them, and a laser of 2.33 eV that is near the real gap, or above it, gives other strengths, by resonance.", "A separate calculation of its harmonic spectrum, by frozen waves, found no imaginary mode at its own wavevectors.", "The remaining notes are on the crystal's structure and ground state.", "In r²SCAN+rVV10, a gap as narrow as this crystal's is often half the real one, or less."]}, "run_times": {"this_property": ["r²SCAN+rVV10 finite-difference Γ-point phonons with their ground state (8 atoms, 200 k-points): 85 s on 16 vCPUs (AMD EPYC).", "r²SCAN DFPT permittivity and Born charges with their ground state (8 atoms, 200 k-points, further k-points of its own for the field's response): 3.4 min on 4 vCPUs (Intel Xeon 6975P-C).", "r²SCAN DFPT Raman tensors and χ⁽²⁾ with their ground state (8 atoms, 4×4×4 k-mesh, 9×9×9 k-mesh for the density and further k-points of its own for the field's response): 45 min on 16 vCPUs (AMD EPYC).", "Together these used 13 vCPU-hours."]}}